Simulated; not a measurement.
{"formula": "Mg4Mo2O9", "space_group": "C2/c", "property": "effective masses", "method": {"name": "r²SCAN+U without spin–orbit coupling or phonons, as the bare bands' conductivity masses, averaged over each edge's carriers at 300 K", "program": "The DFT code and BoltzTraP2 26.3.1"}, "notes": ["A carrier's mass is the harmonic mean over directions.", "The distance to the next band is the least at one k-point, among the states within 0.1 eV of the edge.", "A density-of-states mass is that of one band with both spins which would hold as many carriers.", "The moments are held in their order, which a real crystal may have lost at 300 K. Another order, even of nearly the same energy, can halve or double a heavy mass.", "These masses can depend strongly on the U, and with the same U two codes differed by a quarter in one of our tests. Real carriers in such a crystal may hop as small polarons, which are left out.", "Coordinates of k are in the reciprocal axes of the conventional cell.", "The remaining notes are on the crystal's structure and ground state.", "The gap in r²SCAN+U may be too narrow, but a U on Mo or W can also open a gap in a crystal that is really a metal.", "r²SCAN+U can choose the wrong magnetic order, or give one to a crystal that really has none.", "A U can give moments to a compound with one d electron that really has none, as it does the metal SrVO₃, and VO₂, whose ions really pair."], "caution": "Some of these results are doubtful; see the notes after them.", "values": {"electron_mass_mₑ": 14, "electron_masses_by_direction_mₑ": {"at 13° from a": 10, "along b": 14, "at 13° from the normal to the ab plane": 23}, "electron_density_of_states_mass_mₑ": 12, "effective_density_of_conduction_states_at_300_K_per_cm3": 1e+21, "conduction_bottom_at": "near k = (0.04, 0.63, 0.33)", "distance_to_the_next_conduction_band_of_its_spin_eV": 0.0, "distance_to_the_conduction_bottom_of_the_other_spin_eV": 0.51, "hole_mass_mₑ": 14, "hole_masses_by_direction_mₑ": {"at 26° from a": 11, "along b": 14, "at 6° from [101]": 24}, "hole_density_of_states_mass_mₑ": 10, "effective_density_of_valence_states_at_300_K_per_cm3": 8.1e+20, "valence_top_at": "Γ", "distance_to_the_next_valence_band_of_its_spin_eV": 0.0, "distance_to_the_valence_top_of_the_other_spin_eV": 1.91}, "structure": {"cell": {"a": 8.921, "b": 5.126, "c": 13.959, "beta": 90.92}, "sites": [["Mg", "8f", 0.1617, 0.0063, 0.4821], ["Mg", "8f", 0.1657, 0.0009, 0.6895], ["Mo", "8f", 0.0011, 0.4944, 0.644], ["O", "4e", 0, 0.7945, 0.25], ["O", "8f", 0.0233, 0.1686, 0.082], ["O", "8f", 0.1429, 0.3561, 0.2488], ["O", "8f", 0.1661, 0.3187, 0.5863], ["O", "8f", 0.1669, 0.3619, 0.9134]], "relaxed_in": "r²SCAN+U (U = 2.7 eV on Mo)", "starting_structure": "a calculated one from the Alexandria database"}, "ground_state": {"method": "r²SCAN+U", "program": "dft", "energy_above_hull_meV_per_atom": 41, "magnetic_order": "ferromagnetic"}, "notes_on_the_results": {"notes": ["A check of the slopes at some points suggests that the interpolation makes the holes about 10% too heavy.", "The remaining notes are on the crystal's structure and ground state.", "A U works against bonds between atoms of Mo or W, and favours moments in their place: in our tests with r²SCAN, it removed the pairs of MoO₂'s measured structure, and took the real La₂Mo₂O₇ from 9 to 67 meV per atom above the hull. Here such atoms have moments and lie near enough to bond, so those moments, the structure and any gap may be false, and the crystal may seem more stable than it is."], "on_the_method": {"known_error": "We have no test on magnets or on bands as narrow as its electrons' and holes', whose masses depend strongly on the functional and the U, and whose real carriers often hop as small polarons."}}, "run_times": {"this_property": ["r²SCAN+U single point with band energies, 6 runs (30 atoms, 144 k-points, spin-polarised): from 23 s (bands at 2 k-points) to 2.1 min (bands at 303 k-points) on 16 vCPUs (AMD EPYC), summing to 6.3 min.", "BoltzTraP2, band interpolation and Boltzmann transport (30 atoms, 11 bands, 339 irreducible k-points): 8 s on 4 vCPUs (AMD EPYC).", "Together these used 1.7 vCPU-hours."]}}